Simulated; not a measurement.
{"material": "amorphous SiO₂/largely crystalline HfO₂ with an oxide layer of 75% Nb and 25% Ga", "family": "dipole layers between amorphous silica and largely crystalline hafnia", "design": {"dopant": "Ga", "codopant": "Nb", "share": 75}, "added_cations_1e14_per_cm2": {"Ga": 1.81, "Nb": 5.44}, "method": "Learned potentials made this structure. NEP89 quenched the two films, and PET-MAD relaxed them, and then, with every mass set to 25 u, melted the middle of the stack at 5000 K, held it at 3200 K for 4.5 ps, cooled it to 1400 K in 9 ps and then to 100 K, and relaxed it. r²SCAN at 500 eV (PAW, Γ point, dipole correction) then relaxed it for up to 12 steps, towards 0.12 eV/Å. Atoms tagged 0 stayed where the potentials put them, and those tagged 2 moved as one body. The undoped stacks' and crystalline oxides' values were calculated beforehand in the DFT code, with the same PAW files. A threshold shift is the vacuum step of a blank, which is the same stack with a layer of HfO₂, less this stack's.", "check_against_measurements": "This method missed its check: for six elements, differences between mean shifts were 0.32 V off, where 0.25 was allowed and predicting no change gives 0.44. That supports a large change's direction, and not its size. The other quantities are unchecked. No measured shift was compared for Ga. No measured shift was compared for Nb.", "limits": "There is no silicon channel, gate metal or fixed charge, and the layer was put at the interface by hand. The potentials have no explicit long-range electrostatics. PET-MAD's energies favour large dipoles more than r²SCAN's do, so it probably exaggerates differences between layers. The slab's free faces can set its gap. The melt's height is fixed by an assumed volume for each oxide, which the added thickness mostly repeats.", "note": "This is one small glass. Its step scatters from glass to glass by 0.6 to 1.2 V, depending on the layer, so only the mean of many is a prediction. A state's shares are as the DFT code divides it among the atoms, and another division would give other shares.", "zero_of_the_shifts": "The blank only adds HfO₂ to HfO₂, which should shift nothing, yet its vacuum step lies 0.26 ± 0.05 V from that of the stack with no layer, for an unknown cause. So the zero of these shifts is unsure by about that much, and those from the blank were mostly more negative than the measured ones. This layer's mean shift is negative from the blank and positive from the stack with no layer, so the calculation doesn't show which way it moves a threshold.", "threshold_shift_of_all_cells_V": {"mean": -0.053, "standard_error": 0.064, "cells": 125, "mean_from_the_stack_with_no_layer": 0.201}, "r2SCAN": {"vacuum_step_hafnia_less_silica_eV": -1.007, "slab_gap_eV": 3.143, "highest_filled_state_shares": {"O": 0.95, "Si": 0.0, "Hf": 0.05, "Nb": 0.0, "Ga": 0.0}, "lowest_empty_state_shares": {"O": 0.32, "Si": 0.01, "Hf": 0.0, "Nb": 0.65, "Ga": 0.01}, "threshold_shift_V": -0.937, "largest_force_left_eV_per_angstrom": 0.118, "dopants": {"Ga": {"effective_coordination_number": 4.12, "oxygen_bond_angstrom": 1.864, "share_of_its_oxygens_on_Si": 0.14, "share_of_its_oxygens_on_Hf": 0.29}, "Nb": {"effective_coordination_number": 4.59, "oxygen_bond_angstrom": 1.913, "share_of_its_oxygens_on_Si": 0.26, "share_of_its_oxygens_on_Hf": 0.48}}, "Si_O_Si_bridges": 44, "oxygens_on_one_Si": 8, "O_O_bonds": 0}, "structure_from_the_learned_potentials": {"cell_angstrom": [10.5, 10.5, 30.0], "elements": "O O O O O Si Si O Si Si Si Si O O O O O O Si O O O Si O Si Si O Si Si O O O O O O Si O O O O Si O O O O Si Si Si O O O Si Si Si O O O O O O O Si O O O Si O O Si Si O O Hf Hf O Hf Hf O Hf O O O O O Hf O O O O Hf O O Hf Hf Hf Hf Hf O Hf O O Hf Hf O O O O O O O O Hf O O Hf O Hf O O O O O Hf O O Hf O O O O O Hf O O O O Hf O Hf O O O Hf O O Nb O O Ga O O Nb Nb O O O O Nb Nb O O O Nb O Ga O O O O O", "tags": "11100010101011010011110001001100010111001110101101010011110111000111000021212112221112111112212111112221211122222222222121111112212221112112122211111111111111111111111111", "positions_angstrom": [[7.764, 0.418, 10.54], [10.253, 6.533, 10.867], [9.86, 10.465, 14.388], [3.056, 2.138, 5.517], [9.836, 2.84, 7.81], [6.588, 8.017, 8.767], [0.101, 8.103, 11.072], [6.633, 6.939, 7.563], [2.925, 8.256, 9.608], [5.746, 5.693, 7.075], [5.683, 3.458, 11.561], [9.728, 3.36, 6.256], [9.728, 9.216, 10.349], [6.689, 8.987, 15.624], [7.892, 8.933, 8.612], [2.143, 5.236, 11.008], [4.562, 0.267, 6.685], [6.863, 2.815, 7.75], [6.843, 6.434, 11.604], [10.441, 3.89, 10.846], [0.021, 1.808, 12.61], [6.739, 7.185, 10.16], [1.737, 2.535, 6.351], [1.404, 1.349, 7.427], [3.181, 6.99, 6.93], [0.619, 5.288, 10.347], [0.522, 5.616, 8.759], [4.098, 9.515, 7.551], [0.446, 1.113, 14.037], [7.539, 4.894, 15.933], [2.936, 9.624, 8.703], [5.341, 8.984, 8.44], [10.031, 4.957, 6.381], [2.207, 2.655, 11.439], [1.696, 6.51, 6.529], [0.61, 2.444, 11.246], [4.078, 8.186, 10.709], [3.908, 8.688, 13.304], [3.284, 7.019, 8.565], [5.412, 4.876, 8.436], [2.686, 4.069, 12.05], [0.447, 1.513, 9.952], [6.555, 4.833, 11.517], [1.871, 3.975, 7.119], [7.653, 1.349, 15.757], [6.883, 3.196, 6.155], [9.371, 7.171, 13.4], [1.207, 5.32, 14.472], [3.531, 8.483, 6.428], [2.483, 6.354, 14.662], [0.426, 2.668, 5.395], [4.882, 8.632, 11.996], [5.512, 3.273, 8.55], [0.095, 1.511, 8.383], [1.581, 8.245, 10.469], [8.225, 6.588, 12.394], [10.402, 5.973, 13.803], [10.313, 8.285, 12.656], [6.562, 4.777, 6.026], [4.287, 3.97, 12.255], [6.396, 2.134, 12.207], [8.682, 10.048, 9.465], [9.449, 0.382, 8.285], [4.343, 6.039, 6.35], [8.344, 2.953, 5.548], [6.856, 0.567, 11.922], [5.395, 2.881, 10.079], [5.746, 7.311, 12.456], [0.892, 5.282, 7.221], [4.426, 1.811, 6.308], [4.299, 2.592, 7.731], [5.72, 2.302, 5.46], [7.395, 1.867, 24.175], [0.334, 3.012, 20.39], [2.142, 0.724, 24.594], [0.371, 8.113, 20.481], [3.894, 1.874, 24.174], [5.619, 9.512, 20.996], [9.111, 0.338, 19.125], [2.139, 5.977, 24.602], [0.392, 3.127, 22.596], [9.142, 8.417, 24.544], [0.871, 7.139, 18.555], [9.213, 9.622, 20.909], [3.88, 2.977, 20.49], [5.647, 0.723, 24.598], [5.641, 4.365, 20.934], [3.912, 9.662, 19.134], [0.341, 9.538, 18.912], [7.477, 3.071, 20.425], [9.159, 1.755, 20.565], [0.39, 5.652, 22.788], [3.89, 7.127, 24.172], [2.142, 0.346, 19.194], [9.143, 9.785, 23.065], [5.504, 5.583, 19.165], [7.511, 8.201, 20.537], [2.094, 1.82, 20.604], [7.288, 3.024, 17.03], [1.069, 8.589, 15.895], [9.14, 5.975, 24.605], [0.392, 1.87, 24.175], [5.644, 9.788, 23.069], [3.812, 6.831, 18.91], [5.642, 5.979, 24.601], [2.091, 6.988, 20.82], [9.127, 7.137, 20.289], [2.119, 4.327, 20.95], [7.395, 0.402, 22.777], [5.642, 3.166, 24.549], [9.143, 3.162, 24.557], [2.141, 9.791, 23.066], [2.139, 8.418, 24.538], [0.391, 8.378, 22.585], [7.393, 7.124, 24.174], [0.391, 0.405, 22.779], [9.142, 4.534, 23.082], [7.402, 3.125, 22.596], [5.638, 8.42, 24.544], [2.38, 0.37, 17.167], [3.893, 8.379, 22.586], [0.366, 1.631, 18.624], [2.176, 5.646, 19.314], [9.189, 9.848, 17.002], [0.842, 4.177, 18.71], [5.671, 0.305, 19.364], [9.153, 4.215, 20.92], [7.397, 8.374, 22.588], [3.891, 5.652, 22.789], [2.084, 9.534, 20.876], [3.896, 0.405, 22.782], [5.642, 4.54, 23.08], [2.144, 3.165, 24.549], [7.498, 1.688, 18.684], [9.086, 7.032, 17.022], [5.694, 1.855, 20.641], [0.39, 7.126, 24.171], [5.518, 6.508, 15.11], [3.89, 8.188, 20.472], [9.141, 0.719, 24.595], [6.449, 6.748, 17.703], [7.394, 5.651, 22.788], [2.139, 4.538, 23.078], [3.894, 3.127, 22.592], [5.51, 0.508, 17.387], [0.538, 3.176, 16.932], [4.124, 0.728, 15.263], [7.382, 9.617, 19.103], [5.218, 9.923, 16.012], [3.872, 1.683, 18.84], [6.964, 4.178, 18.728], [3.972, 1.903, 16.821], [10.408, 8.313, 17.26], [3.845, 4.366, 19.014], [5.59, 10.042, 11.698], [8.569, 7.784, 14.654], [1.897, 4.242, 13.466], [4.02, 7.378, 14.672], [8.168, 10.237, 15.113], [9.246, 3.316, 17.195], [3.772, 8.681, 15.992], [2.543, 3.03, 16.752], [7.383, 6.672, 16.126], [0.78, 4.809, 15.928], [2.318, 10.04, 15.554], [7.502, 0.025, 13.3], [5.813, 7.056, 20.483], [5.327, 3.136, 16.54], [0.375, 2.142, 15.309], [1.842, 0.341, 14.005]]}, "structure_after_r2SCAN": {"cell_angstrom": [10.5, 10.5, 30.0], "elements": "O O O O O Si Si O Si Si Si Si O O O O O O Si O O O Si O Si Si O Si Si O O O O O O Si O O O O Si O O O O Si Si Si O O O Si Si Si O O O O O O O Si O O O Si O O Si Si O O Hf Hf O Hf Hf O Hf O O O O O Hf O O O O Hf O O Hf Hf Hf Hf Hf O Hf O O Hf Hf O O O O O O O O Hf O O Hf O Hf O O O O O Hf O O Hf O O O O O Hf O O O O Hf O Hf O O O Hf O O Nb O O Ga O O Nb Nb O O O O Nb Nb O O O Nb O Ga O O O O O", "tags": "11100010101011010011110001001100010111001110101101010011110111000111000021212112221112111112212111112221211122222222222121111112212221112112122211111111111111111111111111", "positions_angstrom": [[7.947, 0.441, 10.586], [10.336, 6.541, 10.9], [9.966, 10.674, 14.449], [3.056, 2.138, 5.517], [9.836, 2.84, 7.81], [6.588, 8.017, 8.767], [0.172, 8.114, 11.063], [6.633, 6.939, 7.563], [2.972, 8.265, 9.617], [5.746, 5.693, 7.075], [5.741, 3.48, 11.553], [9.728, 3.36, 6.256], [9.829, 9.153, 10.222], [6.914, 9.249, 15.749], [7.892, 8.933, 8.612], [2.216, 5.231, 10.956], [4.562, 0.267, 6.685], [6.863, 2.815, 7.75], [6.844, 6.474, 11.623], [10.488, 3.913, 10.824], [0.052, 1.933, 12.631], [6.72, 7.219, 10.179], [1.737, 2.535, 6.351], [1.404, 1.349, 7.427], [3.181, 6.99, 6.93], [0.677, 5.299, 10.342], [0.522, 5.616, 8.759], [4.098, 9.515, 7.551], [0.526, 1.351, 14.095], [7.734, 5.222, 15.982], [2.936, 9.624, 8.703], [5.341, 8.984, 8.44], [10.031, 4.957, 6.381], [2.246, 2.673, 11.44], [1.696, 6.51, 6.529], [0.648, 2.475, 11.239], [4.161, 8.257, 10.681], [4.033, 8.96, 13.254], [3.284, 7.019, 8.565], [5.412, 4.876, 8.436], [2.748, 4.087, 12.032], [0.466, 1.531, 9.951], [6.586, 4.874, 11.522], [1.871, 3.975, 7.119], [7.773, 1.755, 15.722], [6.883, 3.196, 6.155], [9.418, 7.23, 13.359], [1.347, 5.505, 14.39], [3.531, 8.483, 6.428], [2.609, 6.574, 14.446], [0.426, 2.668, 5.395], [4.967, 8.74, 11.951], [5.512, 3.273, 8.55], [0.095, 1.511, 8.383], [1.683, 8.238, 10.548], [8.24, 6.67, 12.367], [10.487, 6.056, 13.73], [10.321, 8.373, 12.617], [6.562, 4.777, 6.026], [4.344, 3.963, 12.251], [6.513, 2.185, 12.169], [8.73, 10.024, 9.459], [9.449, 0.382, 8.285], [4.343, 6.039, 6.35], [8.344, 2.953, 5.548], [7.006, 0.624, 11.936], [5.419, 2.897, 10.081], [5.708, 7.34, 12.483], [0.892, 5.282, 7.221], [4.426, 1.811, 6.308], [4.299, 2.592, 7.731], [5.72, 2.302, 5.46], [7.561, 2.38, 24.178], [0.505, 3.478, 20.386], [2.308, 1.237, 24.598], [0.54, 8.572, 20.512], [4.06, 2.387, 24.178], [5.812, 9.995, 21.011], [9.268, 0.768, 19.117], [2.305, 6.491, 24.606], [0.558, 3.64, 22.599], [9.308, 8.93, 24.547], [1.031, 7.556, 18.573], [9.373, 10.112, 20.912], [4.05, 3.421, 20.484], [5.813, 1.237, 24.601], [5.81, 4.852, 20.937], [4.09, 10.076, 19.185], [0.488, 9.951, 18.917], [7.635, 3.532, 20.433], [9.323, 2.237, 20.508], [0.555, 6.166, 22.791], [4.056, 7.641, 24.176], [2.316, 0.766, 19.203], [9.308, 10.298, 23.069], [5.655, 6.032, 19.185], [7.674, 8.668, 20.557], [2.284, 2.295, 20.591], [7.433, 3.438, 17.048], [1.199, 8.896, 15.897], [9.306, 6.489, 24.609], [0.557, 2.383, 24.179], [5.809, 10.302, 23.073], [3.973, 7.266, 18.934], [5.808, 6.493, 24.605], [2.263, 7.456, 20.827], [9.298, 7.612, 20.314], [2.266, 4.81, 20.945], [7.56, 0.915, 22.781], [5.807, 3.679, 24.553], [9.309, 3.675, 24.561], [2.307, 10.304, 23.069], [2.305, 8.932, 24.542], [0.557, 8.892, 22.589], [7.558, 7.638, 24.178], [0.557, 0.919, 22.783], [9.308, 5.048, 23.086], [7.567, 3.638, 22.6], [5.804, 8.933, 24.548], [2.573, 0.572, 17.19], [4.059, 8.893, 22.59], [0.585, 2.021, 18.634], [2.34, 6.09, 19.315], [9.337, 10.262, 17.027], [1.025, 4.585, 18.67], [5.85, 0.755, 19.386], [9.321, 4.682, 20.909], [7.563, 8.887, 22.591], [4.057, 6.165, 22.793], [2.224, 10.016, 20.886], [4.061, 0.919, 22.785], [5.808, 5.053, 23.083], [2.31, 3.678, 24.553], [7.576, 2.083, 18.71], [9.215, 7.461, 17.08], [5.841, 2.328, 20.666], [0.556, 7.64, 24.175], [5.682, 6.767, 15.142], [4.068, 8.622, 20.5], [9.307, 1.232, 24.599], [6.595, 7.153, 17.729], [7.56, 6.165, 22.792], [2.305, 5.051, 23.082], [4.06, 3.64, 22.596], [5.642, 0.732, 17.389], [0.706, 3.504, 16.935], [4.293, 0.856, 15.277], [7.554, 10.041, 19.102], [5.335, 10.032, 16.115], [4.076, 2.077, 18.82], [7.095, 4.591, 18.72], [4.161, 2.122, 16.778], [10.569, 8.71, 17.295], [4.01, 4.79, 18.993], [5.794, 10.063, 11.614], [8.636, 7.837, 14.612], [1.99, 4.344, 13.447], [4.194, 7.545, 14.534], [8.272, 10.614, 15.208], [9.404, 3.502, 17.256], [3.917, 8.805, 15.902], [2.654, 3.162, 16.731], [7.552, 7.016, 16.152], [0.998, 5.106, 15.904], [2.502, 10.282, 15.543], [7.594, 0.168, 13.357], [5.977, 7.528, 20.491], [5.479, 3.372, 16.476], [0.448, 2.441, 15.31], [1.949, 0.628, 14.044]]}, "run_times": ["melt and quench of 2 cells with the learned potential PET-MAD, 64 runs (170 atoms): 2,083 to 6,668 s each on 4 vCPUs (AMD EPYC, Intel Xeon).", "r²SCAN relaxation, 128 runs (170 atoms): 102 to 1,479 s each on 16 vCPUs (AMD EPYC, Intel Xeon).", "HSE06 single point, 4 runs (170 atoms): 487 to 857 s each on 16 vCPUs (AMD EPYC, Intel Xeon)."]}